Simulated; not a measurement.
{"formula": "Ce2PaNp3P6", "space_group": "C2/m", "property": "relaxed structure and formation energy", "method": {"name": "r²SCAN", "program": "dft", "known_error": "On compounds of Pa to Cm in our tests, with or without rVV10, it missed over 50 measured formation enthalpies by 0.07 to 0.08 eV per atom and 147 volumes by 2.2% on average. Its competing phases and elements may have used any of our builds. Put on one zero, their energies agreed within 0.13 meV per atom in nine of ten, but about one magnetic run in fifty ended in another state."}, "notes": ["A learned potential took the relaxation's first steps, and DFT finished it. No distortion of lower symmetry was looked for, except any that an order of spins or orbitals brings, so the crystal may be unstable against one.", "The hull is built from a list of measured and predicted phases of these elements, in the same method. Most of those were relaxed by a learned potential and then loosely by DFT, which in a few left the potential's cell as it was.", "In our tests the cohesive energies of Th to Cm missed by up to 1 eV per atom.", "The states at the Fermi level are averaged over about 0.1 eV.", "A label such as Np1 counts that element's sites, in the structure's order.", "Our list of phases has no other structure of this formula, so none was compared.", "Few compounds of Pa have been made, so a missing competing phase is likelier than usual.", "r²SCAN leaves the 4f electron of trivalent Ce at the Fermi level, which can make an insulator a metal. A partly filled 4f shell has several states in r²SCAN, and a calculation can end in one that is up to 0.1 eV per atom above the lowest.", "A partly filled 5f shell has several states in r²SCAN, and a calculation can end in one that is up to 0.1 eV per atom above the lowest, with another gap and another ranking of the magnetic orders. In our tests, r²SCAN's volumes for metals with moments on uranium, plutonium or americium ran from 6% too small to 15% too large.", "The moments on neptunium are the spins alone, without the orbital moment, which opposes the spin and is usually as large or larger. The real moments on neptunium, and their order, may be quite different, and in many such metals they vanish.", "Protactinium and neptunium have no stable isotopes, so this crystal is radioactive.", "r²SCAN can give a metal moments that are too large, or that the real one lacks, and can choose the wrong order.", "The moment on Ce is the spin alone, without the orbital moment, which opposes the spin and is usually larger."], "caution": "Some of these results are doubtful; see the notes after them.", "values": {"formation_energy_eV_per_atom": -1.608, "energy_above_hull_meV_per_atom": 2, "cohesive_energy_eV_per_atom": 5.58, "band_gap_eV": 0.0, "states_at_fermi_level_per_eV_per_atom": 0.61, "unenhanced_sommerfeld_coefficient_mJ_per_K2_per_mol_of_atoms": 1.43, "density_g_per_cm3": 8.03, "volume_Å3_per_atom": 24.28, "magnetic_order": "ferrimagnetic", "kind_of_order_is_decided_in_this_method": false, "net_moment_μB_per_formula_unit": 0.03, "dimensions_of_bonding": 3, "is_polar": false, "nearest_neighbours_Å": {"Pa–P": 2.83, "Np–P": 2.86, "Ce–P": 2.92}, "neighbours": {"Ce": "6 P (2 at 2.92 and 4 at 2.93 Å) [CeP₆ octahedron]", "Pa": "6 P at 2.83 Å [PaP₆ octahedron]", "Np1": "6 P (4 at 2.87 and 2 at 2.96 Å) [NpP₆ octahedron]", "Np2": "6 P (2 at 2.86, 2 at 2.89 and 2 at 2.94 Å) [NpP₆ octahedron]", "P1": "1 Pa at 2.83 Å, 3 Np (2 at 2.89 and 1 at 2.96 Å) and 2 Ce at 2.92 Å", "P2": "1 Pa at 2.83 Å, 3 Np (1 at 2.86, 1 at 2.87 and 1 at 2.94 Å) and 2 Ce at 2.93 Å"}, "lowest_mixture_of_other_formulas": [{"formula": "CeNp4P5", "space_group": "C2/m", "share_of_atoms": 0.417, "formation_energy_eV_per_atom": -1.593, "structure_is_from": "Alexandria"}, {"formula": "PaNpP2", "space_group": "R-3m", "share_of_atoms": 0.333, "formation_energy_eV_per_atom": -1.513, "structure_is_from": "Alexandria"}, {"formula": "CeP", "space_group": "Fm-3m", "share_of_atoms": 0.25, "formation_energy_eV_per_atom": -1.767, "structure_is_from": "the Materials Project"}], "energy_above_that_mixture_meV_per_atom": 2}, "structure": {"cell": {"a": 7.112, "b": 12.308, "c": 7.064, "beta": 109.55}, "sites": [["Ce", "4g", 0, 0.3343, 0], ["Pa", "2a", 0, 0, 0], ["Np", "2d", 0, 0.5, 0.5], ["Np", "4h", 0, 0.1692, 0.5], ["P", "4i", 0.2381, 0, 0.7501], ["P", "8j", 0.2436, 0.1611, 0.2497]], "relaxed_in": "r²SCAN", "before_relaxation": {"source": "a calculated one from the Alexandria database", "left_out_as_compressed": true, "compared_with": "the relaxed cell, which is over 3% larger"}}, "notes_on_the_results": {"notes": ["Another order lies about as low in the rougher runs, and the net moment is small, so the kind of order isn't decided.", "Through its 6 P, Ce shares edges with 3 Ce, 3 Pa and 6 Np, and corners with 6 Np. Through its 6 P, Pa shares edges with 6 Ce and 6 Np, and corners with 6 Np. Through its 6 P, each Np shares edges with 4 Ce, 2 Pa and 6 Np, and corners with 4 Ce and 2 Pa.", "The formation energy is relative to fcc Ce, tetragonal Pa, α-Np and black P (measured enthalpies usually start from red P or else from white P, which lies higher).", "Its opposed Ce and Np moments are equal, as in an antiferromagnet, and it counts as ferrimagnetic only because the cell that was calculated lacks the symmetry that relates their sites in the structure that is given.", "In its magnetic order, a distortion shifts atoms by up to 0.02 Å, which is averaged out in the structure that is given.", "Spin–orbit coupling, which is left out, splits the 5f bands of protactinium and neptunium, and DFT can miss strong correlation in them, so the real states at the Fermi level may be quite different.", "A further run with spin–orbit coupling didn't finish."]}, "run_times": {"relaxation_and_ground_state": ["The learned potential PET-OMat, first guess at the structure, which DFT may not use (12 atoms): 8 s on 4 vCPUs (Intel Xeon).", "r²SCAN single point (12 atoms, 36 k-points, spin-polarised): 12 min on 4 vCPUs (Intel Xeon).", "r²SCAN single point, 34 runs (spin-polarised): from 1.8 min (12 atoms, 180 k-points, light settings) to 79 min (24 atoms, 96 k-points, light settings) on 16 vCPUs, summing to 9.7 h.", "r²SCAN single point (24 atoms, 144 k-points, spin-polarised): 40 min on 32 vCPUs (Intel Xeon).", "r²SCAN relaxation, with its SCF unconverged, 4 runs (spin-polarised): from 3.6 min (12 atoms, 160 k-points) to 14 min (24 atoms, 75 k-points) on 16 vCPUs (Intel Xeon), summing to 33 min.", "r²SCAN relaxation, 2 runs (12 atoms, spin-polarised): 21 min (135 k-points, 4 steps) and 28 min (160 k-points, 7 steps) on 16 vCPUs (Intel Xeon).", "r²SCAN relaxation, 2 runs (spin-polarised, 5 steps): 24 min (12 atoms, 288 k-points) and 80 min (24 atoms, 75 k-points) on 32 vCPUs (Intel Xeon).", "r²SCAN single point, with its SCF unconverged, 4 runs (24 atoms, spin-polarised): from 4.6 min (90 k-points, light settings) to 38 min (96 k-points, light settings) on 16 vCPUs (Intel Xeon), summing to 66 min.", "r²SCAN single point with band energies, with its SCF unconverged, 2 runs (24 atoms, 144 k-points, bands at 232 k-points, spin-polarised): 19 to 37 min each on 16 vCPUs (Intel Xeon).", "r²SCAN single point with band energies (24 atoms, 144 k-points, bands at 232 k-points, spin-polarised): 30 min on 32 vCPUs (Intel Xeon).", "r²SCAN single point with density of states (24 atoms, 32 k-points, 256-point k-mesh for the density of states, spin-polarised): 28 min on 16 vCPUs (Intel Xeon).", "r²SCAN+SOC single point with density of states, unfinished (24 atoms, 32 k-points, 256-point k-mesh for the density of states): 5.0 h on 16 vCPUs (Intel Xeon).", "Together these used 391 vCPU-hours."]}}